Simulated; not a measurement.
{"formula": "Na3MnIn3Br8", "space_group": "R-3m", "property": "effective masses", "method": {"name": "r²SCAN+U+rVV10 without spin–orbit coupling or phonons, as the bare bands' conductivity masses, averaged over each edge's carriers at 300 K", "program": "The DFT code and BoltzTraP2 26.3.1", "known_error": "We have no test on magnets, whose masses depend strongly on the functional and the U."}, "notes": ["A carrier's mass is the harmonic mean over directions.", "The distance to the next band is the least at one k-point, among the states within 0.1 eV of the edge.", "Spin–orbit coupling on its heavy atoms can change the masses markedly.", "The moments are held in their order, which a real crystal may have lost at 300 K. Another order, even of nearly the same energy, can halve or double a heavy mass.", "These masses can depend strongly on the U, and with the same U two codes differed by a quarter in one of our tests. Real carriers in such a crystal may hop as small polarons, which are left out.", "The remaining notes are on the crystal's structure and ground state.", "In our tests on five chlorides and bromides, the gap in r²SCAN with a U was up to 1.5 eV too narrow.", "r²SCAN+U+rVV10 can choose the wrong magnetic order, or give one to a crystal that really has none."], "caution": "The crystal's structure or ground state is in some doubt; see the notes after the results.", "structure": {"cell": {"a": 8.38, "c": 23.09}, "sites": [["Na", "9d", 0.5, 0, 0.5], ["Mn", "3b", 0, 0, 0.5], ["In", "9e", 0.5, 0, 0], ["Br", "6c", 0, 0, 0.2379], ["Br", "18h", 0.1547, 0.8453, 0.5672]], "relaxed_in": "r²SCAN+U+rVV10 (U = 1.7 eV on Mn)", "starting_structure": "a calculated one from the Alexandria database"}, "values": {"electron_mass_mₑ": 0.62, "electron_masses_by_direction_mₑ": {"in the ab plane": 0.66, "along c": 0.54}, "electron_density_of_states_mass_mₑ": 0.6, "effective_density_of_conduction_states_at_300_K_per_cm3": 1.2e+19, "distance_to_the_next_conduction_band_of_its_spin_eV": 0.34, "hole_mass_mₑ": 0.79, "hole_masses_by_direction_mₑ": {"in the ab plane": 2.7, "along c": 0.33}, "hole_density_of_states_mass_mₑ": 1.3, "effective_density_of_valence_states_at_300_K_per_cm3": 3.9e+19, "distance_to_the_next_valence_band_of_its_spin_eV": 0.22}, "ground_state": {"method": "r²SCAN+U+rVV10", "program": "dft", "energy_above_hull_meV_per_atom": 50, "magnetic_order": "antiferromagnetic", "kind_of_order_is_decided_in_this_method": false}, "notes_on_the_results": {"notes": ["The magnetic cell is twice as large as the crystal's primitive cell. That folds the bands, so the next band can be the same one, brought from another wavevector.", "The remaining notes are on the crystal's structure and ground state.", "The magnetic order is undecided, since the lowest states are too close to rank with confidence. The spins lie 8.4 Å or more apart and hardly couple, so they would be paramagnetic at all but the lowest temperatures."]}, "run_times": {"this_property": ["r²SCAN+U+rVV10 single point with band energies, 6 runs (30 atoms, 54 k-points, spin-polarised): from 77 s (bands at 22 k-points) to 4.8 min (bands at 320 k-points) on 16 vCPUs, summing to 20 min.", "BoltzTraP2, band interpolation and Boltzmann transport (30 atoms, 18 bands, 670 irreducible k-points): 11 s on 4 vCPUs (AMD EPYC).", "Together these used 5.5 vCPU-hours."]}}